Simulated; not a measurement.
{"formula": "La3RhSn", "space_group": "Amm2", "property": "orbital make-up of the electronic states", "method": {"name": "r²SCAN, with Löwdin's projections of the states", "program": "our DFT code", "known_error": "In our tests on 61 crystals, our DFT code and VASP agreed within 0.05 eV on a centre and 1 point on a share nine times in ten, but another choice of orbitals often changes a share by 10 to 60% of itself, and typically moves a centre by 0.1 eV, or by 0.3 for an early metal's d and 0.7 for a metal's p."}, "notes": ["Our DFT code projects the states on free atoms' orbitals, made orthogonal by Löwdin's method, and our own script averages over energy, so counts and shares are approximate.", "A shell's centre is the mean energy of the middle 80% of its filled states, over all its element's atoms, and its marks are the means around their 10% and 90% points. Its count includes its share of the bonds, so a formally empty shell has one too.", "Energies are from the Fermi level, and states are counted down to −12 eV, or −17 for La 5d, Sn 5s and Sn 5p. A shell may have gaps between its marks, so its centre is a mean and needn't be a level. Weight in a distant band can pull a mark far out, and the centre too.", "Densities of states are of both spins, and are converged to about 5%, except beside narrow peaks and in dips. Those at the Fermi level are averaged over about 0.1 eV, so beside a steep edge they take in its tail.", "The rest of the states lies in shells that aren't named, such as most elements' outer s, or in no orbital, as between the atoms. Most metals' empty p shells aren't projected on, so their neighbours' counts and shares take in part of that weight.", "The d shell of La is wide enough to take in part of the neighbours' states, so its weight in the filled states and at the Fermi level can be too high.", "The f shell of La is empty in the free atom, so its count is mixed in from other states, and its weight in the filled states and at the Fermi level depends much on the projection.", "These states are calculated without spin–orbit coupling, which would split Sn 5p.", "The remaining notes are on the crystal's structure and ground state.", "r²SCAN can give a metal moments that are too large, or that the real one lacks, and can choose the wrong order."], "structure": {"cell": {"a": 4.713, "b": 15.541, "c": 8.418}, "sites": [["La", "2a", 0, 0, 0], ["La", "2b", 0.5, 0, 0.3887], ["La", "4d", 0, 0.2219, 0.3861], ["La", "4e", 0.5, 0.1287, 0.7237], ["Rh", "4d", 0, 0.0846, 0.6011], ["Sn", "4e", 0.5, 0.1547, 0.1108]], "relaxed_in": "r²SCAN", "starting_structure": "a calculated one from the Open Quantum Materials Database"}, "values": {"filled_shells": {"La 5d": {"electrons_per_atom": 2.1, "centre_eV": -1.83, "lower_mark_eV": -4.3, "upper_mark_eV": -0.3}, "La 4f": {"electrons_per_atom": 0.2, "centre_eV": -1.69, "lower_mark_eV": -3.4, "upper_mark_eV": -0.3}, "Rh 4d": {"electrons_per_atom": 8.2, "centre_eV": -2.9, "lower_mark_eV": -3.8, "upper_mark_eV": -1.7}, "Sn 5s": {"electrons_per_atom": 1.4, "centre_eV": -6.99, "lower_mark_eV": -7.3, "upper_mark_eV": -6.5}, "Sn 5p": {"electrons_per_atom": 3.0, "centre_eV": -1.62, "lower_mark_eV": -2.6, "upper_mark_eV": -0.8}}, "states_at_the_fermi_level_per_eV_per_atom": 0.53, "mean_states_per_eV_per_atom_in_ranges_from_the_fermi_level": {"−1.5 to 0 eV": 0.72, "−0.3 to 0 eV": 0.66, "0 to 0.3 eV": 0.71, "0 to 1.5 eV": 1.25}, "shares_at_the_fermi_level_percent": {"La 5d": 67, "La 4f": 7, "Sn 5p": 7, "Rh 4d": 6, "the rest": 13}, "states_at_the_fermi_level_per_eV_per_atom_of_its_element": {"La 5d": 0.6, "La 4f": 0.06, "Rh 4d": 0.15, "Sn 5s": 0.011, "Sn 5p": 0.18}}, "ground_state": {"method": "r²SCAN", "program": "our DFT code", "energy_above_hull_meV_per_atom": 65, "magnetic_order": "ferromagnetic"}, "notes_on_the_results": {"notes": ["Within 1.5 eV of the Fermi level the density of states, per eV and atom and averaged over about 0.1 eV, is highest (2.61) at the upper end of that range. Within 1.5 eV of the Fermi level it is lowest (0.51) at −0.90 eV.", "The remaining notes are on the crystal's structure and ground state.", "Another structure of this formula, one from Alexandria in space group Pnma, lies 56 meV per atom below the crystal."]}, "run_times": {"this_property": ["Our DFT code, r²SCAN single point with density of states (10 atoms, 200 k-points, 1,134-point k-mesh for the density of states, spin-polarised): 4.0 min on 16 vCPUs (Intel Xeon)."]}}